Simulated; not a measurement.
{"title": "Diffusion of Sb through RhSi, by Si vacancies", "series": ["Guests in RhSi, on the Si site", "Sb in silicides, on a non-metal's site"], "method": "Plane-wave PAW DFT in our DFT code, in a neutral periodic cell of the ideal crystal, of fixed size, at 0 K, with no zero-point energy or spin–orbit coupling. The learned potential PET-OMat-S 1.0 proposed starting structures, and gives none of the values. r²SCAN relaxed them with quicker settings: a 2×2×2 k-mesh, a smearing of 0.2 eV, coarser grids, larger cores for a host's late metals, and plane waves that fade out around 390 eV. r²SCAN's energies are single points at those structures, on a 6×6×5 mesh (interpolated from a coarser one) with that cutoff at 450 eV and a search for lower electronic and magnetic states, and are extrapolated from a smearing of 0.1 eV to none. PBEsol, RPBE and optB86b-vdW gave single points on the coarse mesh, with spin only where r²SCAN has moments and with those structures stretched to each one's own lattice, and take r²SCAN's correction for the mesh.", "search": "The potential found 19 forms and tried 75 paths between them. r²SCAN then made 18 relaxations, screened the saddles that could matter by single points, and made 6 climbing-image elastic bands, from bent starts. No saddle's vibrations were calculated. The search allows one vacancy, within 4.9 Å of the guest, and at most one host atom on a wrong site, so it leaves out clusters of vacancies. This is diffusion through the perfect lattice, while in a real film grain boundaries are often much faster.", "definitions": "The migration barrier is the highest saddle of the lowest path found on which the guest can travel without end, over the defect's lowest form. The pair has to travel as a whole, so the vacancy must also get round the guest, or leave it and come back. A binding energy is positive where the two attract. The activation energies are the highest saddle over the lone guest on its site, with and without the cost of making the vacancy, and hold at low temperature while few guests are paired. But where a vacancy costs less than the binding energy, most guests on these sites are paired in equilibrium, so the one with equilibrium vacancies counts from the pair, and equals the migration barrier. Clusters aren't allowed for. A guest that prefers another sort of site has to pay that difference too. A removed host atom goes to a reservoir at either of two limits. Each is where the host meets that pure element (face-centred cubic Rh; diamond-cubic Si) or, if that comes first, where the other element's vacancies cost nothing. Each method has its own limits, which are named as in r²SCAN. These are outer bounds, which ignore antisites, the host's other compounds and any that the guest would form. A relaxation volume is by how much the defect would swell the crystal at a fixed shape (which the bulk modulus also assumes), and directions are on the conventional cell's three axes.", "known_errors": "Against measurements, the main method's activation energies with equilibrium vacancies, taken at a pure element's chemical potential or midway between the two and not at these records' narrower limits, were 51% off on average (2.25 eV, and at worst 101% too high, for Mo in MoSi₂) for 10 cases in TiC, ZrC, NbC, NiAl, MoSi₂, TiSi₂, CoSi₂ and TiN, and 9 were too high. That misses our mark for the values. The other functionals erred alike. The cell's size and the search's limits explain a part. The rest, which wasn't tested, is probably that real samples are off stoichiometry, and diffuse by clusters of defects or along boundaries. So diffusion in a real film may be many decades faster. The barrier wasn't checked apart from the other terms. In tests, a final mesh 1.6 times as dense moved 9 barriers by 0.01 eV on average (0.4% of their size, and 0.03 eV at most), and 21 vacancies' formation energies by 0.03 eV on average (1.4% of their size, and 0.13 eV at most). Cells of twice the size moved 14 barriers by 0.09 eV on average (3.0% of their size, and 0.39 eV at most), and 12 vacancies' formation energies by 0.07 eV on average (2.3% of their size, and 0.29 eV at most). VASP in our DFT code's place moved 7 barriers by 0.01 eV on average (0.3% of their size, and 0.02 eV at most), and 4 vacancies' formation energies by 0.01 eV on average (0.3% of their size, and 0.02 eV at most). The search can miss a lower path or form. Of 53 routes that a test searched again, twice as hard and with other potentials, 4 ended with a saddle or a resting form over 0.1 eV lower, and 2 with one that much higher, by up to 23% of the barrier. Binding energies are less sure in proportion. The denser mesh moved 7 of them by 0.03 eV on average (9% of their size, and 0.06 eV at most), and the larger cells moved 10 by 0.04 eV (10%, and 0.14 eV at most).", "host": {"name": "RhSi", "structure": "MnP type", "space_group": "Pnma (62)", "r²SCAN lattice constants, Å": [5.545, 3.092, 6.376], "r²SCAN bulk modulus, GPa": 218, "supercell": "96 sites, at least 11.26 Å from their images", "formation energy, eV per atom": {"r²SCAN": -0.85, "PBEsol": -0.88, "RPBE": -0.79, "optB86b-vdW": -0.78}, "r²SCAN mean Bader charges, e": {"Rh": -0.81, "Si": 0.81}, "r²SCAN chemical potentials, in eV from the pure elements'": {"Rh-rich": {"Rh": 0.0, "Si": -1.69}, "Si-rich": {"Rh": -1.69, "Si": 0.0}}}, "values": {"migration barrier, eV": {"r²SCAN": 1.54, "PBEsol": 1.51, "RPBE": 1.43, "optB86b-vdW": 1.49}, "vacancy's formation energy, eV": {"against pure Si": {"r²SCAN": 3.07, "PBEsol": 3.29, "RPBE": 2.79, "optB86b-vdW": 3.06}, "Rh-rich": {"r²SCAN": 1.38, "PBEsol": 1.52, "RPBE": 1.21, "optB86b-vdW": 1.49}, "Si-rich": {"r²SCAN": 3.07, "PBEsol": 3.29, "RPBE": 2.79, "optB86b-vdW": 3.06}}, "activation energy with equilibrium vacancies, eV": {"Rh-rich": {"r²SCAN": 2.51, "PBEsol": 2.61, "RPBE": 2.25, "optB86b-vdW": 2.6}, "Si-rich": {"r²SCAN": 4.2, "PBEsol": 4.38, "RPBE": 3.83, "optB86b-vdW": 4.17}}, "binding energy of the lowest pair, eV": {"r²SCAN": 0.41, "PBEsol": 0.42, "RPBE": 0.39, "optB86b-vdW": 0.38}, "activation energy at a fixed concentration of vacancies, eV": {"r²SCAN": 1.13, "PBEsol": 1.09, "RPBE": 1.04, "optB86b-vdW": 1.11}, "r²SCAN binding energy of a pair 4.83 Å apart, partly with the quicker settings, eV": 0.03, "the path's highest hop that moves the guest": {"in which": "the guest moves 1.57 Å", "its top over the lowest pair, eV": {"r²SCAN": 1.54, "PBEsol": 1.51, "RPBE": 1.43, "optB86b-vdW": 1.49}}, "directions": "That barrier is for travel along [0 1 0] or any equivalent. A vacancy that goes further than 4.9 Å from the guest wasn't tried, and might open more directions at that barrier.", "migration barrier in all three dimensions (an upper bound), eV": {"r²SCAN": 2.89, "PBEsol": 2.97, "RPBE": 2.7, "optB86b-vdW": 2.84}, "agreement": "r²SCAN, PBEsol, RPBE and optB86b-vdW put the migration barrier from 1.43 to 1.54 eV, a spread of 7% of r²SCAN's value."}, "rates": {"about": "Each is log₁₀ of a rate in s⁻¹, as ν exp(−E/kT) with that functional's energy. ν is 4.4 THz, the frequency in a sine-shaped well of the limiting hop's r²SCAN height, length and mass. That leaves out the entropy and the number of equivalent hops, which can add two or more decades, and an error of 0.1 eV is 0.75 decades at 400 °C.", "one pair's passages over the highest saddle": {"100 °C": {"r²SCAN": -8.2, "PBEsol": -7.8, "RPBE": -6.6, "optB86b-vdW": -7.5}, "400 °C": {"r²SCAN": 1.1, "PBEsol": 1.3, "RPBE": 2.0, "optB86b-vdW": 1.5}, "800 °C": {"r²SCAN": 5.4, "PBEsol": 5.5, "RPBE": 5.9, "optB86b-vdW": 5.7}}}, "the lowest form, in r²SCAN": {"form": "The guest is on a site of Si, 0.22 Å from its centre. Empty site: Si (2.5 Å from the guest).", "guest's nearest atoms' distances, Å": {"Rh": [2.51, 2.56, 2.6, 2.62, 2.65, 2.75], "Si": [2.7, 2.96]}, "guest's Bader charge, e": 0.55, "guest's Bader volume, Å³": 17.8, "guest's moment, μB": 0.0, "relaxation volume, Å³": 5.0, "atoms around the guest (x y z from it, Å)": "Rh -0.85 -1.65 1.70; Rh -0.85 0.19 -2.41; Rh -0.92 1.86 1.57; Rh 1.97 0.16 -1.72; Rh 1.95 -1.51 0.97; Si -1.95 1.70 -0.77; Rh 1.89 1.77 0.93; Si 0.13 -2.96 -0.04; Si 0.16 3.28 -0.03"}, "the highest saddle, in r²SCAN": {"on a hop in which": "the guest moves 1.57 Å", "guest's nearest atoms' distances, Å": {"Rh": [2.44, 2.49, 2.52, 2.55, 2.9, 2.99], "Si": [2.54, 3.04]}, "guest's Bader charge, e": 0.45, "guest's Bader volume, Å³": 18.2, "guest's moment, μB": 0.0, "relaxation volume, Å³": 8.6, "atoms around the guest (x y z from it, Å)": "Rh 1.84 -0.59 1.49; Rh -1.12 -0.59 2.14; Rh 1.81 1.07 -1.39; Si -2.41 -0.57 -0.54; Rh -1.08 1.09 -2.04; Rh 1.74 -1.92 -1.30; Rh -1.09 -2.01 -1.93; Si 0.71 -0.50 -2.91; Si -2.05 2.53 -0.31; Rh -1.10 2.52 1.94; Rh 1.73 2.59 1.35"}, "path": {"about": "Energies here are r²SCAN's with the quicker settings, over form A, which is the lowest with the final ones. These hops can be repeated without end, and each round advances the guest by 1.55 Å along [0 1 0] on average.", "forms": {"A": {"energy, eV": 0.0, "form": "The guest is on a site of Si, 0.22 Å from its centre. Empty site: Si (2.5 Å from the guest)."}, "B": {"energy, eV": 0.33, "form": "The guest is on a site of Si, 0.13 Å from its centre. Empty site: Si (3.0 Å from the guest)."}, "C": {"energy, eV": 1.41, "form": "The guest lies off the sites, 1.63 Å from the nearest. Empty sites: Si (1.6 Å from the guest), Si (1.6 Å from the guest)."}}, "hops": [{"from": "A", "to": "B", "in which": "an atom of Si moves 2.59 Å", "top, eV": 1.44}, {"from": "B", "to": "C", "in which": "the guest moves 1.57 Å", "top, eV": 1.55}, {"from": "C", "to": "B", "in which": "the guest moves 1.57 Å", "top, eV": 1.55}, {"from": "B", "to": "A", "in which": "an atom of Si moves 2.59 Å", "top, eV": 1.44}, {"from": "A", "to": "A", "in which": "the guest moves 2.26 Å", "top, eV": 1.12}]}, "run_times": ["r²SCAN relaxation of the perfect supercell, in our DFT code (96 atoms): 36 s on 16 vCPUs (AMD EPYC).", "r²SCAN single points at the full cutoff, on the fine mesh with a search for lower electronic states, and on the coarse mesh, in our DFT code, 9 runs (95 to 96 atoms): 30 to 67 s each on one H100.", "single points in PBEsol, RPBE, optB86b-vdW, in our DFT code, 4 runs (95 to 96 atoms): 8 to 51 s each on one H100.", "relaxations of a reference crystal or molecule in each functional, in our DFT code, 8 runs (1 to 8 atoms): 6 to 69 s each on 8 vCPUs (AMD EPYC).", "a search for forms and paths with the learned potential PET-OMat-S 1.0, which only proposes structures (95 atoms): 641 s on 8 vCPUs (AMD EPYC).", "a stretch of the search for the lowest path, which is many r²SCAN relaxations and elastic bands, in our DFT code (95 atoms): 103 s on one H100.", "a search for single sites' forms with the learned potential PET-OMat-S 1.0, which only proposes structures, 2 runs (95 to 96 atoms): 63 to 235 s each on 4 vCPUs (AMD EPYC).", "r²SCAN relaxations of one site, in our DFT code, 2 runs (95 to 96 atoms): 42 to 111 s each on 8 vCPUs (AMD EPYC, AMD EPYC 9755)."]}